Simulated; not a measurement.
{"formula": "Ba2PtZn2", "space_group": "C2/m", "property": "orbital make-up of the electronic states", "method": {"name": "r²SCAN, with Löwdin's projections of the states", "program": "our DFT code", "known_error": "In our tests on 61 crystals, our DFT code and VASP agreed within 0.05 eV on a centre and 1 point on a share nine times in ten, but another choice of orbitals often changes a share by 10 to 60% of itself, and typically moves a centre by 0.1 eV, or by 0.3 for an early metal's d and 0.7 for a metal's p."}, "notes": ["Our DFT code projects the states on free atoms' orbitals, made orthogonal by Löwdin's method, and our own script averages over energy, so counts and shares are approximate.", "A shell's centre is the mean energy of the middle 80% of its filled states, over all its element's atoms, and its marks are the means around their 10% and 90% points. Its count includes its share of the bonds, so a formally empty shell has one too.", "In our tests against measurement (in arXiv:1505.05245 and arXiv:2007.11150), r²SCAN put the d states of Zn and Cd 1.6 to 3.2 eV too high.", "Energies are from the Fermi level, and states are counted down to −12 eV, or −17 for Ba 5p and Zn 3d. A shell may have gaps between its marks, so its centre is a mean and needn't be a level. Weight in a distant band can pull a mark far out, and the centre too.", "Densities of states are of both spins, and are converged to about 5%, except beside narrow peaks and in dips. Those at the Fermi level are averaged over about 0.1 eV, so beside a steep edge they take in its tail.", "The rest of the states lies in shells that aren't named, such as most elements' outer s, or in no orbital, as between the atoms. Most metals' empty p shells aren't projected on, so their neighbours' counts and shares take in part of that weight.", "The empty d shell of Ba is projected on for the shares, and not for the counts.", "The d shell of Ba is wide enough to take in part of the neighbours' states, so its weight at the Fermi level can be too high.", "These states are calculated without spin–orbit coupling, which would split Ba 5p and Pt 5d."], "structure": {"cell": {"a": 12.122, "b": 4.372, "c": 12.293, "beta": 113.5}, "sites": [["Ba", "4i", 0.0881, 0, 0.3872], ["Ba", "4i", 0.2982, 0, 0.867], ["Pt", "4i", 0.4277, 0, 0.1834], ["Zn", "4i", 0.0359, 0, 0.9088], ["Zn", "4i", 0.3722, 0, 0.3641]], "relaxed_in": "r²SCAN", "starting_structure": "a calculated one from the Alexandria database"}, "values": {"filled_shells": {"Ba 5p": {"electrons_per_atom": 6.0, "centre_eV": -14.07, "lower_mark_eV": -14.4, "upper_mark_eV": -13.9}, "Pt 5d": {"electrons_per_atom": 9.5, "centre_eV": -2.98, "lower_mark_eV": -4.0, "upper_mark_eV": -2.4}, "Zn 3d": {"electrons_per_atom": 10.0, "centre_eV": -7.45, "lower_mark_eV": -7.6, "upper_mark_eV": -7.3}}, "states_at_the_fermi_level_per_eV_per_atom": 0.56, "mean_states_per_eV_per_atom_in_ranges_from_the_fermi_level": {"−1.5 to 0 eV": 0.37, "−0.3 to 0 eV": 0.53, "0 to 0.3 eV": 0.69, "0 to 1.5 eV": 0.91}, "shares_at_the_fermi_level_percent": {"Ba 5d": 56, "Pt 5d": 5, "the rest": 39}, "states_at_the_fermi_level_per_eV_per_atom_of_its_element": {"Ba 5d": 0.78, "Pt 5d": 0.13, "Zn 3d": 0.005}}, "ground_state": {"method": "r²SCAN", "program": "our DFT code", "energy_above_hull_meV_per_atom": 32, "magnetic_order": "none"}, "notes_on_the_results": {"notes": ["Within 1.5 eV of the Fermi level the density of states, per eV and atom and averaged over about 0.1 eV, is highest (1.15) at +1.30 eV. Within 1.5 eV of the Fermi level it is lowest (0.14) at −1.45 eV."]}, "run_times": {"this_property": ["Our DFT code, r²SCAN single point with density of states, 2 runs (10 atoms, 9×9×9 k-mesh, 16×16×16 k-mesh for the density of states): 2.2 to 2.4 min each on 16 vCPUs (AMD EPYC).", "Of these, the runs added for the analysis of the shells (methods run: r²SCAN) used 35 vCPU-minutes.", "Of these, the runs added for the analysis of the Fermi level (methods run: r²SCAN) used 38 vCPU-minutes.", "A calculation may also rest on runs that weren't added for it."]}}